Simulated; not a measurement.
{"fragment": "cyclo[CH2CH2CHCHCH2CHCHCH]", "formula": "C8H11", "face": "η₂-CuAl(001)", "about": "Part of a network of reactions for the thermal atomic layer deposition of CuAl on itself. The slab was cut from the crystal at rev-vdW-DF2's lattice (a = 12.064, b = 4.085, c = 6.914 Å), and is 11.3 Å thick, with its lowest 70% of atoms held and Al and Cu outermost. That cell is monoclinic, with β = 124.9°. In rev-vdW-DF2 it had the lowest surface energy of 43 endings of 6 low-index faces that aren't polar, each in its smallest cell, at chemical potentials midway between those of the film's equilibria with its two neighbouring solids. In rev-vdW-DF2's tests of this slab with Cl, CO and an adatom, a finer k-mesh than the energies' moved an energy of adsorption by up to 0.02 eV (1.6%), a wider cell (where the site was the same) by 0.01 eV (1.1%), and more held layers by 0.05 eV (3.6%), where the percentages are of those energies' mean size. The film is taken to be this form of the crystal, though it may grow in another, or be amorphous.", "method": "Plane-wave PAW DFT. rev-vdW-DF2 made the structures and vibrations, from starts that learned potentials proposed, and r²SCAN+rVV10, optB88-vdW and RPBE are single points on those structures. optB88-vdW is close kin to rev-vdW-DF2, so their agreement shows little, and RPBE has no dispersion, so it binds large fragments too weakly. A star marks what is adsorbed. Each fragment is alone in its cell on a clean face, where a film that grows is crowded and rough. Energies are electronic, with no zero-point energy unless they say so. The slab is Al60Cu55, with its lowest 80 atoms held, in a cell of 1.23 nm² by 30 Å, with a dipole correction. Its k-mesh is 2×2 shifted for structures and 3×3 shifted for energies, which are extrapolated from a Gaussian smearing of 0.2 eV. Each energy had a search for lower electronic states. rev-vdW-DF2's also tested for a magnet, and the other methods have spin only where it found one. Free molecules and solids were relaxed in rev-vdW-DF2 too, in cells and meshes of their own, and each method has one cutoff for them and the slab. Atoms count as bonded within 1.22 times the sum of their covalent radii plus 0.1 Å, and hollows of different stacking aren't told apart. Wavenumbers are with the slab held still, so by the reduced mass the stretch of a bond to one of its atoms is too low, by up to about half where that atom is much the lighter.", "search": "The learned potential PET-MAD relaxed 112 starts, which were made by docking it at random sites. It then tried 96 changes to the lowest. Another learned potential relaxed 144 more starts. DFT relaxed 5 of the proposed structures.", "known_errors": ["Against 9 binding energies of H, O and small molecules on Ru, Rh and Ir, derived from measurements, the mean absolute error was 0.33 eV (29% of the mean size) in rev-vdW-DF2, 0.49 (43%) in r²SCAN+rVV10, 0.33 (29%) in optB88-vdW and 0.29 (25%) in RPBE. In rev-vdW-DF2, all of them were too strong. RPBE's error is mostly that of NH₃ and two alkanes, which it binds too weakly or not at all. In rev-vdW-DF2, 7 differences between them of over 0.2 eV (0.61 on average) were 25% off, and 100% had the right sign. So rev-vdW-DF2 missed our pass mark (0.2 eV and 25%, with differences under 50% off and 85% right in sign). Trends between faces are barely tested. No measured case had a halogen, a precursor or a large ligand, or was on Mo or a compound.", "A random 75 early fragments were searched again, about three times as hard and from another seed. In rev-vdW-DF2 that found a state over 0.1 eV lower (3% of a mean formation energy) in 6 of them, by at most 0.8 eV. The larger ones among them had had about 50 to 65 starts on PET-MAD, where later ones have 112."], "first_starts_that_became_something_else_on_PET-MAD": {"[CH]1[CH][CH]2[CH2][CH2][CH][CH]2[CH2]1*": 3, "[CH]1[CH][CH]2[CH2][CH]2[CH][CH2][CH2]1*": 1, "[CH]1[CH][CH2][CH]2[CH][CH]2[CH2][CH2]1*": 1}, "formation_energy_eV": {"reaction": "8 CH4(g) → cyclo[CH2CH2CHCHCH2CHCHCH]* + 10.5 H2(g)", "rev-vdW-DF2": 7.25, "r²SCAN+rVV10": 8.35, "optB88-vdW": 7.03, "RPBE": 9.72, "range": "2.69 eV, 33% of their mean size (1.32 eV without RPBE)", "signs": "agree"}, "in_rev-vdW-DF2": {"bonded": "C to 1 Al (×3)", "bonds_to_the_slab_Å": {"C1–Al(s)": [2.05], "C3–Al(s)": [2.06], "C18–Al(s)": [2.05]}, "own_bonds_Å": {"C1–C3": 1.54, "C3–C5": 1.56, "C5–C8": 1.5, "C8–C10": 1.35, "C10–C12": 1.5, "C12–C15": 1.53, "C1–C18": 1.54, "C15–C18": 1.55}, "bader_charge_e": -1.86, "bader_charges_e": {"C1": -0.57, "C3": -0.56, "C5": 0.05, "C8": -0.06, "C10": -0.07, "C12": 0.03, "C15": 0.05, "C18": -0.58}, "work_function_eV": {"clean": 4.09, "with_it": 3.98}, "largest_move_of_a_slab_atom_Å": 0.52, "poses_and_their_eV_above_it_on_the_structures_mesh": [["C to 1 Al (×3)", 0.0], ["C to 1 Al (×2)", 0.06], ["C to 1 Al (×2)", 0.13], ["C to 1 Al (×3); C to 1 Cu", 0.26]], "structure_Å": "C1 0.00 0.00 1.93; H2 0.35 0.66 2.76; C3 -1.53 -0.06 2.01; H4 -1.86 0.97 2.25; C5 -2.14 -0.98 3.11; H6 -1.57 -0.88 4.04; H7 -3.16 -0.61 3.33; C8 -2.29 -2.44 2.74; H9 -3.31 -2.74 2.46; C10 -1.38 -3.44 2.79; H11 -1.75 -4.43 2.52; C12 0.04 -3.42 3.26; H13 0.05 -3.89 4.27; H14 0.61 -4.13 2.62; C15 0.80 -2.09 3.31; H16 1.83 -2.35 3.61; H17 0.40 -1.46 4.12; C18 0.86 -1.28 2.00; H19 1.91 -0.91 1.92; Al(s) 0.55 1.02 0.23; Al(s) -2.51 -0.36 0.23; Al(s) 0.85 -2.36 0.26"}, "run_times": ["a search for a fragment's poses with the learned potential PET-MAD (134 atoms): 897 s on 16 vCPUs (AMD EPYC).", "relaxations with a learned potential, and not DFT (134 atoms): 34 s on one shared H100.", "rev-vdW-DF2 relaxation of a slab, 6 runs (115 to 134 atoms): 109 to 495 s each on 16 vCPUs (AMD EPYC, Intel Xeon).", "rev-vdW-DF2 single point on a slab, with a search for lower electronic states, 4 runs (115 to 134 atoms): 36 to 639 s each on 16 vCPUs (AMD EPYC).", "r²SCAN+rVV10 single point on a slab, with a search for lower electronic states, 2 runs (115 to 134 atoms): 228 to 361 s each on 16 vCPUs (AMD EPYC, Intel Xeon).", "optB88-vdW single point on a slab, with a search for lower electronic states, 2 runs (115 to 134 atoms): 103 to 135 s each on 16 vCPUs (AMD EPYC, Intel Xeon).", "RPBE single point on a slab, with a search for lower electronic states, 2 runs (115 to 134 atoms): 85 to 121 s each on 16 vCPUs (AMD EPYC, Intel Xeon).", "rev-vdW-DF2 force constants of an adsorbate by finite differences in the DFT code, 4 runs (134 atoms): 543 to 1,822 s each on 16 vCPUs (AMD EPYC, Intel Xeon)."]}